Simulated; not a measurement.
{"formula": "MgMoSn4", "space_group": "I4/mcm", "property": "Bader charges", "method": {"name": "r²SCAN, with Bader's analysis of the density", "program": "our DFT code", "known_error": "In our tests on over 100 crystals, our DFT code's and VASP's mean charges of an element differed by 0.01 e in the median, and by about 0.3 e at most, in perchlorates, where our DFT code's match a calculation with all the electrons."}, "notes": ["A Bader charge is not an oxidation state: in a salt it's usually smaller, and in an alloy it also counts how the atoms share the space.", "Our own script averages the atoms' charges, and gives any maximum of the density on a bond between two like atoms of a non-metal or metalloid to those atoms.", "Electrons between the atoms, as in an electride, count as an atom's unless the density has a maximum there.", "The values leave out spin–orbit coupling.", "The remaining notes are on the crystal's structure and ground state.", "r²SCAN puts grey tin, the reference for Sn, about 0.1 eV per atom too far below white tin, the metal (against the real difference in Mehl et al., arXiv:2010.07168). So a metal's formation energy can be about 0.1 eV too high for each Sn atom, as our fit to measured intermetallics also finds, with a wide scatter. That changes its energy above the hull only where elemental Sn is a competing phase."], "values": {"mean_charges_e": {"Mg": 1.55, "Mo": -0.4, "Sn": -0.29}, "mean_basin_volumes_Å3": {"Mg": 6.6, "Mo": 21.3, "Sn": 27.3}}, "structure": {"cell": {"a": 7.003, "c": 11.197}, "sites": [["Mg", "4c", 0, 0, 0], ["Mo", "4a", 0, 0, 0.25], ["Sn", "16l", 0.1541, 0.6541, 0.145]], "relaxed_in": "r²SCAN", "starting_structure": "a calculated one from the Alexandria database"}, "ground_state": {"method": "r²SCAN", "program": "our DFT code", "energy_above_hull_meV_per_atom": 77, "magnetic_order": "none"}, "run_times": {"this_property": ["Our DFT code, r²SCAN single point with Bader charges (12 atoms, 7×7×7 k-mesh): 37 s on 4 vCPUs (AMD EPYC)."]}}